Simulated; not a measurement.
{"formula": "SrSi7N10", "space_group": "Pc", "property": "point defect", "of": {"defect": "Tb on Sr's site"}, "method": {"name": "r²SCAN supercell at one k-point, searched from several starting structures in PBEsol, corrected for its size, and set against HSE06's band edges, with the 4f electrons of Tb held in the core, as many as Tb³⁺ has", "program": "VASP 6.6.1, with our DFT code for the band edges and the permittivity, and pydefect 0.10.1 for the correction", "known_error": "This sort of defect wasn't checked systematically, but donors' levels deeper than 0.1 eV were 0.4 eV from measured ones on average, and anion vacancies' 0.6 eV; any level at which the 4f shell of Tb gains or loses an electron is missing, and so is any charge that needs one; formation energies were 0.5 eV off for Schottky and Frenkel pairs, nearly all in halides, and a like calculation of neutral oxygen vacancies was 0.8 eV off."}, "notes": ["Charges from +1 to −3 were calculated, in a supercell of 72 atoms whose images lie 9.6 Å apart. There, at one mean-value k-point, away from Γ, VASP relaxed 19 defect structures with PBEsol, and then, with r²SCAN, the best at each charge that the defect held. A relaxation stops, often at its first step in the second functional, once it is predicted to gain under 4 meV more in the first or 8 meV in the second, and that gain is counted. One that runs out of steps may have up to 50 meV left. The size correction (after Kumagai and Oba) uses a static permittivity of 9 to 25 by axis.", "The 4f electrons of Tb are held in the core, so any band edge, level or trapping that they would bring is left out.", "The remaining notes are on the crystal's structure and ground state.", "The gap in r²SCAN is typically 20 to 30% too narrow, by our tests."], "caution": "Some of these results are doubtful; see the notes after them.", "structure": {"cell": {"a": 6.835, "b": 6.729, "c": 9.61, "beta": 106.11}, "sites": [["Sr", "2a", 0.005, 0.0507, 0.0054], ["Si", "2a", 0.1015, 0.3761, 0.3556], ["Si", "2a", 0.2852, 0.3654, 0.6721], ["Si", "2a", 0.4121, 0.0258, 0.3372], ["Si", "2a", 0.467, 0.3708, 0.9773], ["Si", "2a", 0.5972, 0.0267, 0.649], ["Si", "2a", 0.6548, 0.3805, 0.2811], ["Si", "2a", 0.8419, 0.395, 0.5913], ["N", "2a", 0.0635, 0.3821, 0.532], ["N", "2a", 0.2037, 0.156, 0.3335], ["N", "2a", 0.2471, 0.416, 0.8405], ["N", "2a", 0.3827, 0.1317, 0.6879], ["N", "2a", 0.4524, 0.4619, 0.1411], ["N", "2a", 0.5043, 0.1175, 0.9931], ["N", "2a", 0.6319, 0.1298, 0.3006], ["N", "2a", 0.6644, 0.4986, 0.4406], ["N", "2a", 0.7952, 0.1659, 0.6437], ["N", "2a", 0.872, 0.422, 0.2263]], "relaxed_in": "r²SCAN", "starting_structure": "a calculated one from the Materials Project"}, "values": {"host_band_gap_eV": 5.32, "stable_charges": [1, 0, -1, -2, -3], "transition_levels": [{"charges": "+1/0", "above_valence_band_eV": 4.01, "below_conduction_band_eV": 1.31}, {"charges": "0/-1", "above_valence_band_eV": 4.47, "below_conduction_band_eV": 0.85}, {"charges": "-1/-2", "above_valence_band_eV": 4.55, "below_conduction_band_eV": 0.77}, {"charges": "-2/-3", "above_valence_band_eV": 4.57, "below_conduction_band_eV": 0.76}], "formation_energy_with_fermi_level_at_valence_band_top_eV": {"+1": -1.28, "0": 2.73, "-1": 7.2, "-2": 11.75, "-3": 16.31}, "formation_energy_with_fermi_level_in_mid_gap_eV": 1.38, "growth_for_these_energies": {"favours_the_defect": "most", "chemical_potentials_from_elements_at_0_K_eV": {"Tb": -2.16, "Sr": -1.52}, "in_equilibrium_with": ["the phases into which the crystal would decompose, in its place", "solid Si₃N₄ from the Materials Project", "solid Sr₂Si₅N₈ from the Materials Project", "solid SrSi₆N₈ from the Materials Project", "solid Tb₃Si₆N₁₁ (structure by analogy)"]}, "unpaired_electrons_outside_4f_shells": {"+1": 0, "0": 1, "-1": 0, "-2": 1, "-3": 0}, "capture_of_a_carrier": {"charge_before": 0, "captures": "hole", "zero_phonon_line_eV": 4.01, "relaxation_energy_eV": 1.08, "mean_phonon_energy_meV": 62, "huang_rhys_factor": null, "classical_barrier_to_nonradiative_capture_eV": 2.0, "emission_peak_if_radiative_eV": 2.94, "emission_width_at_300_K_eV": 0.67}}, "ground_state": {"method": "r²SCAN", "program": "our DFT code", "energy_above_hull_meV_per_atom": 16, "magnetic_order": "none"}, "notes_on_the_results": {"notes": ["Aligned by the mean electrostatic potential, HSE06's valence-band top lies 0.64 eV below r²SCAN's, and its conduction-band bottom 0.11 eV above r²SCAN's, whose gap is 4.57 eV with the supercell's settings. Unless it is said below, a deep level stays put while those edges move, so its depth changes by that edge's shift.", "At a charge of +1, it has 5 N at 2.35 to 2.67 Å, where Sr had 6 N at 2.65 to 3.15 Å (of which 1 N is now 3.23 Å away), and lies 0.5 Å off the site. At a charge of 0, with one unpaired electron and 81% of the atoms' spin on one Tb, it has 5 N at 2.47 to 2.85 Å and 1 Si at 2.93 Å, where Sr had 6 N at 2.65 to 3.15 Å (of which 2 N are now 3.37 to 3.97 Å away), and lies 0.7 Å off the site. At a charge of −1, it has 5 N at 2.40 to 3.11 Å and 1 Si at 2.78 Å, where Sr had 6 N at 2.65 to 3.15 Å (of which 2 N are now 3.52 to 4.10 Å away), and lies 0.8 Å off the site. At a charge of −2, with one unpaired electron and 75% of the atoms' spin on one Tb, it has 5 N at 2.30 to 3.10 Å, where Sr had 6 N at 2.65 to 3.15 Å (of which 2 N are now 3.61 to 4.14 Å away), and lies 0.9 Å off the site. At a charge of −3, it has 4 N at 2.28 to 2.57 Å and 1 Si at 2.78 Å, where Sr had 6 N at 2.65 to 3.15 Å (of which 3 N are now 3.25 to 4.22 Å away), and lies 1.0 Å off the site.", "These energies put the crystal 16 meV per atom above its competing phases of other formulas, which is within the functional's error, so it is taken as level with them, which narrows the chemical potentials' range or fixes them.", "At a charge of 0 the defect can capture a hole from the valence-band top, which frees 4.01 eV. The atoms then move, by 12.8 amu^½ Å in mass-weighted distance, and give 1.08 eV to phonons, so the emission peaks at 2.94 eV. Of that relaxation, 0.33 eV is the correction for the cell's size, mostly for the ions' polarisation beyond it. The motion and its forces are only those within the cell. By the forces that set off that motion, the phonons' mean energy is 62 meV, and so the Huang–Rhys factor is 17. That makes the band 0.61 eV wide at half its height in the cold, and 0.67 eV at 300 K. The two states' parabolas cross 2.0 eV up, which is the classical barrier to capture without light. Any error in HSE06's gap passes into these energies. Stiff modes rule the phonons' mean energy, and far softer ones the atoms' motion, so that Huang–Rhys factor can't be trusted. This isn't the light of a transition within Tb's own d or f shells, which wasn't calculated. The hole is taken from its band's edge, though by this method it first traps itself in this crystal, by 0.60 eV, which would lower the zero-phonon line by as much. In our tests in GaN, this method's emission peaks were 0.15 to 0.9 eV too low.", "N₂ is taken as no richer than at 1000 K and 1 bar, and all else is at 0 K. With the Fermi level less than 1.28 eV above the valence-band top its energy is below zero, so it would form until it had pushed the Fermi level back.", "By this method, the last electron at a charge of −1, −2 and −3 is bound hardly more deeply, if at all, than one that traps itself in the perfect crystal, which gains perhaps 0.70 eV with its self-interaction avoided. So it may belong or pass to the host, and those charges may not be stable. The charges −1 and −2 are stable by 0.04 eV at most, which is within this method's error, so they may not all be stable. Only the nearest neighbours are listed, so longer bonds may be left out. HSE06 often makes so wide a gap too narrow, by a few tenths of an eV or, in the widest, by over 2 eV, so levels may lie further from one edge or both than is given, and one just inside the true gap may be missed. The edges' error also passes into the formation energies of charged states, and of those with a shallow or localised carrier."]}, "run_times": {"this_property": ["Our DFT code, r²SCAN single point (36 atoms, 24 k-points): 22 s on 4 vCPUs (AMD EPYC).", "Our DFT code, HSE06 single point with band energies (36 atoms, 12 k-points, bands at 1 k-point): 1.8 min on 16 vCPUs (AMD EPYC).", "Our DFT code, r²SCAN single point with band energies (36 atoms, 48 k-points, bands at 4 k-points): 13 s on 16 vCPUs (AMD EPYC).", "Our DFT code, r²SCAN DFPT Γ-point phonons, permittivity and Born charges with their ground state (36 atoms, 24 k-points, further k-points of its own for the field's response): 1.7 min on 16 vCPUs (AMD EPYC).", "pydefect, finite-size charge corrections, 22 runs: 2 to 3 s each on 4 vCPUs (AMD EPYC), summing to 60 s.", "Its runs, timed or not, include those on the perfect crystal, and any on an element, but not those behind its hull of competing phases."]}}